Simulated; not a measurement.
{"formula": "Mn3O2F6", "space_group": "Pc", "property": "Bader charges", "method": {"name": "r²SCAN+U (U = 1.7 eV on Mn), with Bader's analysis of the density", "program": "our DFT code", "known_error": "In our tests on over 100 crystals, our DFT code's and VASP's mean charges of an element differed by 0.01 e in the median, and by about 0.3 e at most, in perchlorates, where our DFT code's match a calculation with all the electrons."}, "notes": ["Sites are numbered by element in the order of the structure's list, and are given only where an element's atoms differ by 0.05 e or more.", "A Bader charge is not an oxidation state: in a salt it's usually smaller, and in an alloy it also counts how the atoms share the space.", "Our own script averages the atoms' charges, and gives any maximum of the density on a bond between two like atoms of a non-metal or metalloid to those atoms.", "Electrons between the atoms, as in an electride, count as an atom's unless the density has a maximum there.", "The remaining notes are on the crystal's structure and ground state.", "r²SCAN+U can choose the wrong magnetic order, or give one to a crystal that really has none."], "caution": "The crystal's structure or ground state is in some doubt; see the notes after the results.", "structure": {"cell": {"a": 5.407, "b": 4.701, "c": 9.869, "beta": 95.06}, "sites": [["Mn", "2a", 0, 0.2232, 0], ["Mn", "2a", 0.227, 0.2334, 0.7448], ["Mn", "2a", 0.4786, 0.2733, 0.4905], ["O", "2a", 0.2098, 0.0679, 0.5664], ["O", "2a", 0.2505, 0.408, 0.9173], ["F", "2a", 0.0424, 0.4159, 0.1604], ["F", "2a", 0.4394, 0.0976, 0.3254], ["F", "2a", 0.5147, 0.4213, 0.6652], ["F", "2a", 0.73, 0.0268, 0.0593], ["F", "2a", 0.7641, 0.4907, 0.437], ["F", "2a", 0.9481, 0.0529, 0.829]], "relaxed_in": "r²SCAN+U (U = 1.7 eV on Mn)", "starting_structure": "a calculated one from the Materials Project"}, "values": {"mean_charges_e": {"Mn": 2.05, "O": -1.06, "F": -0.67}, "charges_of_unlike_sites_e": {"Mn1": 2.16, "Mn2": 1.95, "Mn3": 2.05}, "mean_basin_volumes_Å3": {"Mn": 7.3, "O": 12.4, "F": 13.0}}, "ground_state": {"method": "r²SCAN+U", "program": "our DFT code", "energy_above_hull_meV_per_atom": 63, "magnetic_order": "ferromagnetic", "kind_of_order_is_decided_in_this_method": false}, "notes_on_the_results": {"notes": ["The remaining notes are on the crystal's structure and ground state.", "The crystal comes out as a metal with its U, which suits insulators: a U favours moments, and an order of charges or orbitals that would open a gap can be missed."]}, "run_times": {"this_property": ["Our DFT code, r²SCAN+U single point with Bader charges (22 atoms, 360 k-points, spin-polarised): 2.4 min on 16 vCPUs (AMD EPYC)."]}}